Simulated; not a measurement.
{"formula": "Sc3Mg2In", "space_group": "P-3m1", "property": "electric field gradients and quadrupole couplings", "method": {"name": "r²SCAN", "program": "dft", "known_error": "In our tests on 74 crystals, none a known magnet or with a U, 83 quadrupole couplings lay typically 10% from the measured ones, but small ones can be far off, and in four salts with nearly degenerate d orbitals Fe's Mössbauer splittings were mostly 1.6 to 3 times too large."}, "notes": ["The gradients are for atoms at rest. Vzz is the tensor's principal value of largest size. A coupling is the size of eQVzz/h, for the isotope's tabulated quadrupole moment Q (Stone, IAEA, INDC(NDS)-0833, 2021). A site's number counts its element's sites in the structure's order.", "Spin–orbit coupling is left out, which can move the gradients at and beside In. In our tests it moved some heavy elements' by next to nothing, and Bi's in Bi₂Se₃ by over half.", "The gradients are those of the magnetic state, whose order, uneven filling of the orbitals or slight distortion can give a site a gradient or an asymmetry that the structure's symmetry forbids. Where it makes a site's atoms differ, the largest is given. An NQR line leaves out the hyperfine field of that order, which would split it."], "caution": "Some of these results are doubtful; see the notes after them.", "values": {"sites": {"Sc1": {"Vzz_1e21_V_per_m2": 0.2, "asymmetry": 0.35, "isotope": "45Sc", "quadrupole_coupling_size_MHz": 1.07, "highest_NQR_line_MHz": 0.227}, "Sc2": {"Vzz_1e21_V_per_m2": 0.25, "asymmetry": 0.53, "isotope": "45Sc", "quadrupole_coupling_size_MHz": 1.31, "highest_NQR_line_MHz": 0.272}, "Mg": {"Vzz_1e21_V_per_m2": 0.08, "asymmetry": 0.51, "isotope": "25Mg", "quadrupole_coupling_size_MHz": 0.401, "highest_NQR_line_MHz": 0.115}, "In": {"Vzz_1e21_V_per_m2": -0.55, "asymmetry": 0.08, "Vzz_axis": "at 59° to its shortest bond (to Sc)", "isotope": "115In", "quadrupole_coupling_size_MHz": 10.2, "highest_NQR_line_MHz": 1.7}}}, "structure": {"cell": {"a": 5.041, "c": 6.185}, "sites": [["Sc", "1a", 0, 0, 0], ["Sc", "2d", "1/3", "2/3", 0.3343], ["Mg", "2d", "1/3", "2/3", 0.8443], ["In", "1b", 0, 0, 0.5]], "relaxed_in": "r²SCAN", "starting_structure": "a guess, made by putting other elements into another crystal's structure, and relaxing or resizing it with learned potentials"}, "ground_state": {"method": "r²SCAN", "program": "dft", "energy_above_hull_meV_per_atom": 6, "magnetic_order": "antiferromagnetic", "kind_of_order_is_decided_in_this_method": false}, "notes_on_the_results": {"notes": ["At In, a coarser mesh of k-points changes the gradient by 10%.", "By Löwdin's projections, In's p orbital along the axis of Vzz holds 1.09 electrons, and the two across it 1.10 each on average. These counts move charge from anions to cations, so they compare only between sites with like neighbours, and to about 0.03 electron. In our tests an imbalance of under 0.2 electron followed the gradient poorly.", "At Sc1, Sc2 and Mg, a coarser mesh of k-points may change the gradient by up to a quarter, or by 0.04 × 10²¹ V/m² where it is small.", "The remaining notes are on the crystal's structure and ground state.", "Learned potentials relaxed some other structures of this formula and put them higher, and DFT didn't calculate them, so one may still be lower.", "The magnetic order is undecided, since the lowest states are too close to rank with confidence. DFT often gives a metal weak moments that the real one lacks, so this one's may not be real.", "In its magnetic order, a distortion strains the crystal by up to 1.1%, which is averaged out in the structure that is given."]}, "run_times": {"this_property": ["r²SCAN single point with electric field gradients, 2 runs (12 atoms, spin-polarised): 52 s (320 k-points) and 77 s (720 k-points) on 16 vCPUs (AMD EPYC).", "r²SCAN single point (12 atoms, 432 k-points, spin-polarised): 57 s on 16 vCPUs (AMD EPYC).", "Together these used 50 vCPU-minutes."]}}